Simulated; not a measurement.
{"formula": "Ce2Sn5", "space_group": "Cmmm", "property": "orbital make-up of the electronic states", "method": {"name": "r²SCAN, with Löwdin's projections of the states", "program": "our DFT code", "known_error": "In our tests on 61 crystals, our DFT code and VASP agreed within 0.05 eV on a centre and 1 point on a share nine times in ten, but another choice of orbitals often changes a share by 10 to 60% of itself, and typically moves a centre by 0.1 eV, or by 0.3 for an early metal's d and 0.7 for a metal's p."}, "notes": ["Our DFT code projects the states on free atoms' orbitals, made orthogonal by Löwdin's method, and our own script averages over energy, so counts and shares are approximate.", "A shell's centre is the mean energy of the middle 80% of its filled states, over all its element's atoms, and its marks are the means around their 10% and 90% points. Its count includes its share of the bonds, so a formally empty shell has one too.", "Energies are from the Fermi level, and states are counted down to −12 eV, or −17 for Ce 5d, Sn 5s and Sn 5p. A shell may have gaps between its marks, so its centre is a mean and needn't be a level. Weight in a distant band can pull a mark far out, and the centre too.", "Densities of states are of both spins, and are converged to about 5%, except beside narrow peaks and in dips. Those at the Fermi level are averaged over about 0.1 eV, so beside a steep edge they take in its tail.", "The rest of the states lies in shells that aren't named, such as most elements' outer s, or in no orbital, as between the atoms. Most metals' empty p shells aren't projected on, so their neighbours' counts and shares take in part of that weight.", "The d shell of Ce is wide enough to take in part of the neighbours' states, so its weight in the filled states and at the Fermi level can be too high.", "These states are calculated without spin–orbit coupling, which would split Ce 4f and Sn 5p.", "The remaining notes are on the crystal's structure and ground state.", "r²SCAN leaves the 4f electron of trivalent Ce at the Fermi level, which can make an insulator a metal. A partly filled 4f shell has several states in r²SCAN, and a calculation can end in one that is up to 0.1 eV per atom above the lowest.", "r²SCAN can give a metal moments that are too large, or that the real one lacks, and can choose the wrong order."], "caution": "The crystal's structure or ground state is in some doubt; see the notes after the results.", "values": {"filled_shells": {"Ce 5d": {"electrons_per_atom": 2.4, "centre_eV": -2.63, "lower_mark_eV": -7.3, "upper_mark_eV": -0.6}, "Ce 4f": {"electrons_per_atom": 1.2, "centre_eV": -0.42, "lower_mark_eV": -1.4, "upper_mark_eV": -0.1}, "Sn 5s": {"electrons_per_atom": 1.5, "centre_eV": -7.06, "lower_mark_eV": -9.3, "upper_mark_eV": -3.0}, "Sn 5p": {"electrons_per_atom": 2.4, "centre_eV": -2.59, "lower_mark_eV": -6.8, "upper_mark_eV": -0.7}}, "states_at_the_fermi_level_per_eV_per_atom": 0.59, "mean_states_per_eV_per_atom_in_ranges_from_the_fermi_level": {"−1.5 to 0 eV": 0.72, "−0.3 to 0 eV": 0.88, "0 to 0.3 eV": 0.64, "0 to 1.5 eV": 1.94}, "shares_at_the_fermi_level_percent": {"Ce 4f": 44, "Sn 5p": 33, "Ce 5d": 15, "Sn 5s": 5, "the rest": 2}, "states_at_the_fermi_level_per_eV_per_atom_of_its_element": {"Ce 5d": 0.32, "Ce 4f": 0.92, "Sn 5s": 0.044, "Sn 5p": 0.27}}, "structure": {"cell": {"a": 4.575, "b": 35.619, "c": 4.689}, "sites": [["Ce", "4i", 0, 0.2983, 0], ["Ce", "4i", 0, 0.4322, 0], ["Sn", "2a", 0, 0, 0], ["Sn", "2c", 0.5, 0, 0.5], ["Sn", "4i", 0, 0.1361, 0], ["Sn", "4j", 0, 0.0712, 0.5], ["Sn", "4j", 0, 0.2224, 0.5], ["Sn", "4j", 0, 0.363, 0.5]], "relaxed_in": "r²SCAN", "starting_structure": "a calculated one from the Materials Project"}, "ground_state": {"method": "r²SCAN", "program": "our DFT code", "energy_above_hull_meV_per_atom": 0, "magnetic_order": "antiferromagnetic", "kind_of_order_is_decided_in_this_method": false}, "notes_on_the_results": {"notes": ["Within 1.5 eV of the Fermi level the density of states, per eV and atom and averaged over about 0.1 eV, is highest (5.18) at +1.45 eV. Within 1.5 eV of the Fermi level it is lowest (0.53) at −0.75 eV.", "The remaining notes are on the crystal's structure and ground state.", "Learned potentials relaxed some other structures of this formula and put them higher, and DFT didn't calculate them, so one may still be lower.", "The magnetic order is undecided, since the lowest states are too close to rank with confidence."]}, "run_times": {"this_property": ["Our DFT code, r²SCAN single point with density of states (28 atoms, 108 k-points, 400-point k-mesh for the density of states, spin-polarised): 7.5 min on 16 vCPUs (AMD EPYC)."]}}